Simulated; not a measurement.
{"formula": "MnOF2", "space_group": "P2_1/c", "property": "band gap", "method": {"name": "HSE06, without phonons or spin–orbit coupling", "program": "dft", "known_error": "In our tests on 44 magnetic insulators of 3d metals, HSE06 missed the measured gap, mostly an edge of absorption, by 0.7 eV on average, and was usually too wide."}, "notes": ["Those differ slightly, which adds to the error of any difference between the runs, and can by itself fail a check.", "Coordinates of k are in the reciprocal axes of the conventional cell.", "The remaining notes are on the crystal's structure and ground state.", "r²SCAN+U can choose the wrong magnetic order, or give one to a crystal that really has none."], "caution": "The crystal's structure or ground state is in some doubt; see the notes after the results.", "structure": {"cell": {"a": 7.673, "b": 4.806, "c": 5.823, "beta": 102.16}, "sites": [["Mn", "4e", 0.1776, 0.016, 0.3871], ["O", "4e", 0.4459, 0.5961, 1.0025], ["F", "4e", 0.0848, 0.6615, 0.1781], ["F", "4e", 0.2469, 0.1535, 0.097]], "relaxed_in": "r²SCAN+U (U = 1.7 eV on Mn)", "starting_structure": "a calculated one from the Alexandria database"}, "values": {"band_gap_eV": 1.98, "gap_type": "direct", "valence_top_at": "zone-boundary point k = (0.5, 0, 0)", "conduction_bottom_at": "zone-boundary point k = (0.5, 0, 0)", "least_direct_gap_eV": 1.98, "sizes_of_the_largest_moments_within_atomic_spheres_μB": {"Mn": 3.99, "O": 0.47}}, "ground_state": {"method": "r²SCAN+U", "program": "dft", "energy_above_hull_meV_per_atom": 121, "band_gap_eV": 1.19, "magnetic_order": "antiferromagnetic"}, "notes_on_the_results": {"notes": ["The remaining notes are on the crystal's structure and ground state.", "The crystal holds O₂ or O₃ units that are hardly reduced. They gain from oxygen's fitted energy without having reacted, so it looks more stable than it is.", "Against the structure on which the magnetic orders were first compared, the lowest one's relaxation strains the crystal by up to 1.0%."]}, "run_times": {"this_property": ["HSE06 single point with band energies (16 atoms, 36 k-points, bands at 7 k-points, spin-polarised): 86 s on 16 vCPUs (Intel Xeon).", "PBEsol+U single point (16 atoms, 12 k-points, spin-polarised): 9 s on 4 vCPUs (Intel Xeon).", "PBEsol+U single point (16 atoms, 12 k-points, spin-polarised): 9 s on 16 vCPUs (Intel Xeon).", "HSE06 single point with band energies, 2 runs (16 atoms, 36 k-points, spin-polarised): 2.8 min (bands at 7 k-points) and 17 min (bands at 8 k-points) on 16 vCPUs (Intel Xeon).", "PBEsol+U search for the lowest filling of the orbitals (16 atoms, 12 k-points, spin-polarised, light settings): 10 s on 4 vCPUs (Intel Xeon).", "Together these used 5.8 vCPU-hours."]}}